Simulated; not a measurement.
{"formula": "KYMgS3", "space_group": "P2_1/m", "property": "refractive index and optical absorption", "method": {"name": "r²SCAN+rVV10 by independent particles, moved to HSE06's gap, without excitons, local fields, phonons or spin–orbit coupling", "program": "dft", "known_error": "In our tests on 54 crystals with direct gaps over 1.2 eV, it missed the refractive index measured below the gap by 3% on average, while Abbe numbers were about a quarter too high, and absorption near the edge was often only half the measured."}, "notes": ["The onsets share the error of HSE06's gap. In our tests on 150 semiconductors to which it gave 1 to 4 eV, HSE06 missed the measured gap by 0.3 eV on average, and was up to about 1 eV too narrow in ionic ones.", "The remaining notes are on the crystal's structure and ground state.", "The gap in r²SCAN+rVV10 is typically 20 to 30% too narrow, by our tests."], "values": {"refractive_index_at_long_wavelengths": 2.03, "electronic_permittivity": 4.11, "refractive_index_at_589_nm": 2.1, "refractive_index_at_589_nm_by_polarisation": {"at 35° from c": 2.03, "at 50° from a": 2.13, "along b": 2.14}, "birefringence_at_long_wavelengths": 0.094, "birefringence_at_589_nm": 0.111, "abbe_number": 19, "onset_of_direct_absorption_at_1_per_μm_eV": 4.19, "onset_above_band_gap_eV": 0.44, "onset_of_direct_absorption_at_10_per_μm_eV": 4.47, "direct_absorption_at_589_nm_per_μm": 0, "efficiency_of_an_ideal_solar_cell_0.5_μm_thick_by_direct_absorption_percent": 0.0}, "structure": {"cell": {"a": 8.57, "b": 4.077, "c": 9.47, "beta": 105.55}, "sites": [["K", "2e", 0.2027, 0.25, 0.2235], ["Y", "2e", 0.6667, 0.25, 0.1354], ["Mg", "2e", 0.0864, 0.25, 0.6093], ["S", "2e", 0.1156, 0.25, 0.8652], ["S", "2e", 0.5397, 0.25, 0.8445], ["S", "2e", 0.7999, 0.25, 0.4604]], "relaxed_in": "r²SCAN+rVV10", "starting_structure": "a calculated one from the Open Quantum Materials Database"}, "ground_state": {"method": "r²SCAN+rVV10", "program": "dft", "energy_above_hull_meV_per_atom": 110, "magnetic_order": "none"}, "notes_on_the_results": {"notes": ["Every transition is moved up by 0.62 eV, which makes the least direct gap 3.76 eV, as in HSE06. That is also its band gap, to within 0.02 eV.", "The transition across r²SCAN+rVV10's least direct gap, at Γ, is forbidden or nearly so: its Kane energy 2|p|²/m is under 0.01 eV. The first transition at that point whose mean Kane energy is 1 eV or more lies 0.45 eV higher.", "Direct absorption that is under 1 per μm, but can still matter in a thick piece, begins at the least direct gap of 3.76 eV.", "Some polarisation reaches 1 per μm at 4.17 eV, and at 4.43 eV all of them do, a spread of 0.26 eV. The first polarisation lies along a and the last perpendicular to the ab plane, 88° apart.", "Up to 11 eV, the mean ε₂, smoothed by 0.1 eV, has peaks of 5.5 at 4.9 eV and 7.5 at 7.4 eV."]}, "run_times": {"this_property": ["HSE06 single point with band energies (12 atoms, 18 k-points, bands at 7 k-points): 15 s on 16 vCPUs (Intel Xeon).", "r²SCAN+rVV10 single point with independent-particle optics (12 atoms, 48 k-points, 116 bands, k·p interpolation between the k-points): 65 s on 4 vCPUs (Intel Xeon).", "r²SCAN+rVV10 single point with independent-particle optics (12 atoms, 48 k-points, 1 k-point for the optics, 36 empty bands): 26 s on 4 vCPUs (Intel Xeon).", "Together these used 10 vCPU-minutes."]}}